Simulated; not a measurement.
{"formula": "PaNp2O6", "space_group": "Immm", "property": "plasma frequency and Fermi velocity", "method": {"name": "r²SCAN+U (U = 1 eV on Np)", "program": "The DFT code and BoltzTraP2 26.3.1", "known_error": "In our tests on 28 metals, its plasma frequencies missed the measured ones by 13% in the median and were mostly too high, most of all in the magnets Fe and FeSn, at 1.7 and 2.6 times the measured."}, "notes": ["BoltzTraP2 interpolated the bands from 392 irreducible k-points. The sums over the Fermi surface are at 300 K, without spin–orbit coupling. The plasma frequency is Drude's, unscreened. All electrons are taken to have one mean free path λ, which isn't calculated. Correlations that make electrons heavier are left out.", "In reality an actinide's 5f bands are much changed by spin–orbit coupling and by correlation, which are left out, so these figures are only a rough guide wherever those bands reach the Fermi level.", "These figures depend on the U, and this method can leave a real Mott insulator metallic.", "These are the figures of the magnetic order that is given, and can change much with that order.", "The remaining notes are on the crystal's structure and ground state.", "Few compounds of Pa have been made, so a missing competing phase is likelier than usual.", "The ground state's moments on neptunium are the spins alone, without the orbital moments that spin–orbit coupling brings. The real moments on neptunium, and their order, may be quite different, or they may vanish.", "r²SCAN+U can choose the wrong magnetic order, or give one to a crystal that really has none."], "caution": "Some of these results are doubtful; see the notes after them.", "values": {"plasma_frequency_eV": 1.19, "rms_fermi_velocity_1e5_m_per_s": 1.65, "resistivity_times_mean_free_path_1e-16_ohm_m2": 58.9, "lowest_plasma_frequency_eV": 0.02, "highest_plasma_frequency_eV": 1.96, "resistivity_times_mean_free_path_along_best_axis_1e-16_ohm_m2": 21.4, "resistivity_times_mean_free_path_along_worst_axis_1e-16_ohm_m2": null}, "structure": {"cell": {"a": 3.848, "b": 5.475, "c": 11.605}, "sites": [["Pa", "2a", 0, 0, 0], ["Np", "4i", 0, 0, 0.3335], ["O", "4h", 0, 0.2635, 0.5], ["O", "8l", 0, 0.2443, 0.1602]], "relaxed_in": "r²SCAN+U (U = 1 eV on Np)", "starting_structure": "a calculated one from the Alexandria database"}, "ground_state": {"method": "r²SCAN+U", "program": "dft", "energy_above_hull_meV_per_atom": 6, "magnetic_order": "antiferromagnetic", "kind_of_order_is_decided_in_this_method": false}, "notes_on_the_results": {"notes": ["The plasma frequency is 1.96 eV along a, 0.62 along b and 0.02 along c, with a root mean square of 1.19. On their own k-mesh, these sums have 0.27 states per eV and atom at the Fermi level.", "The resistivity times λ is 21.4 × 10⁻¹⁶ Ω m² along a, 241 along b and over 100000 along c, with a harmonic mean of 58.9. A product of over 999 isn't given as a value, since it is only rough, and the k-mesh's noise can make it far too low.", "A plasma frequency under 0.2 eV may be mostly the k-mesh's noise.", "In this method it has few carriers, whose number rests on a slight overlap of the bands, so these figures are only rough.", "The remaining notes are on the crystal's structure and ground state.", "The magnetic order is undecided, since the lowest states are too close to rank with confidence.", "An order of the f orbitals shifts atoms by up to 0.01 Å, which is averaged out in the structure that is given.", "r²SCAN puts the filled 5f levels of protactinium too high and the empty ones too low, which can close a gap. Such salts are usually insulators, so the real crystal may well have a gap."]}, "run_times": {"this_property": ["r²SCAN+U single point with band energies, 5 runs (18 atoms, 480 k-points, spin-polarised): from 2.0 min (bands at 392 k-points) to 5.3 min (bands at 320 k-points) on 16 vCPUs, summing to 18 min.", "BoltzTraP2, band interpolation and Boltzmann transport, 3 runs (18 atoms, 4 bands): from 2 s (64 irreducible k-points) to 3 s (392 irreducible k-points) on 4 vCPUs (Intel Xeon), summing to 8 s.", "Together these used 4.9 vCPU-hours."]}}